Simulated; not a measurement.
{"formula": "YTiFe10", "space_group": "Pmmm", "property": "Bader charges", "method": {"name": "r²SCAN, with Bader's analysis of the density", "program": "our DFT code", "known_error": "In our tests on over 100 crystals, our DFT code's and VASP's mean charges of an element differed by 0.01 e in the median, and by about 0.3 e at most, in perchlorates, where our DFT code's match a calculation with all the electrons."}, "notes": ["Sites are numbered by element in the order of the structure's list, and are given only where an element's atoms differ by 0.05 e or more.", "A Bader charge is not an oxidation state: in a salt it's usually smaller, and in an alloy it also counts how the atoms share the space.", "Our own script averages the atoms' charges, and gives any maximum of the density on a bond between two like atoms of a non-metal or metalloid to those atoms.", "Electrons between the atoms, as in an electride, count as an atom's unless the density has a maximum there.", "The remaining notes are on the crystal's structure and ground state.", "r²SCAN puts the magnetic metals Cr, Fe and Co too low in energy beside many of their compounds, so one that has been made can seem unstable, most of all where that element is among its competing phases.", "r²SCAN can give a metal moments that are too large, or that the real one lacks, and can choose the wrong order."], "structure": {"cell": {"a": 3.999, "b": 4.936, "c": 8.597}, "sites": [["Y", "1a", 0, 0, 0], ["Ti", "1g", 0, 0.5, 0.5], ["Fe", "1d", 0.5, 0, 0.5], ["Fe", "1f", 0.5, 0.5, 0], ["Fe", "2q", 0, 0, 0.3417], ["Fe", "2r", 0, 0.5, 0.1826], ["Fe", "4v", 0.5, 0.2519, 0.2571]], "relaxed_in": "r²SCAN", "starting_structure": "a calculated one from the Alexandria database"}, "values": {"mean_charges_e": {"Y": 1.65, "Ti": 1.39, "Fe": -0.3}, "charges_of_unlike_sites_e": {"Fe1": -0.24, "Fe2": -0.27, "Fe3": -0.33, "Fe4": -0.41, "Fe5": -0.26}, "mean_basin_volumes_Å3": {"Y": 14.7, "Ti": 12.0, "Fe": 14.3}}, "ground_state": {"method": "r²SCAN", "program": "our DFT code", "energy_above_hull_meV_per_atom": 117, "magnetic_order": "ferrimagnetic"}, "run_times": {"this_property": ["Our DFT code, r²SCAN single point with Bader charges (12 atoms, 504 k-points, spin-polarised): 81 s on 16 vCPUs (Intel Xeon)."]}}